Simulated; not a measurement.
{"layers_of": "O", "formula": "O", "series": "Only the coverage changes.", "face": "MnP-type RhSi(011)", "about": "Part of a network of reactions for the thermal atomic layer deposition of RhSi on itself. The slab was cut from the crystal at rev-vdW-DF2's lattice (a = 5.570, b = 3.107, c = 6.393 Å), and is 7.0 Å thick, with its lowest 50% of atoms held and Si outermost. In rev-vdW-DF2 it had the lowest surface energy of 38 endings of 9 low-index faces that aren't polar, each in its smallest cell, at chemical potentials midway between those of the film's equilibria with its two neighbouring solids. In rev-vdW-DF2's tests of this slab with Cl, CO and an adatom, a finer k-mesh than the energies' moved an energy of adsorption by up to 0.02 eV (1.2%), and more held layers by 0.05 eV (3.8%), where the percentages are of those energies' mean size. The film is taken to be this form of the crystal, though it may grow in another, or be amorphous.", "method": "Plane-wave PAW DFT in our DFT code. rev-vdW-DF2 made the structures and vibrations, from starts that learned potentials proposed, and r²SCAN+rVV10, optB88-vdW and RPBE are single points on those structures. optB88-vdW is close kin to rev-vdW-DF2, so their agreement shows little. RPBE has no dispersion, so it binds large fragments too weakly, to the slab and to each other. A star marks what is adsorbed. Energies are electronic, with no zero-point energy unless they say so. PET-MAD ran with D3 dispersion. The slab is Rh48Si48, with its lowest 48 atoms held, in a cell of 1.58 nm² by 22.5 Å, with a dipole correction. Its k-mesh is 2×2 shifted for structures and 2×2 shifted for energies, which are extrapolated from a Gaussian smearing of 0.2 eV. Each energy had a search for lower electronic states. rev-vdW-DF2's also tested for a magnet, and the other methods have spin only where it found one. Each layer is the lowest that was found with every copy whole and touching the slab, and with no atom of the slab over about 1.8 Å from its site. It has to repeat with the cell, so an order that doesn't fit is missed. Copies may not come within bonding distance, of about 1.25 single bonds, except by metal, Si or B atoms, or as bare P. Nothing here tests a layer against breaking up, or against a compound of the film.", "known_errors": ["Against 9 binding energies of H, O and small molecules on Ru, Rh and Ir, derived from measurements, the mean absolute error was 0.33 eV (29% of the mean size) in rev-vdW-DF2, 0.49 (43%) in r²SCAN+rVV10, 0.33 (29%) in optB88-vdW and 0.29 (25%) in RPBE. In rev-vdW-DF2, all of them were too strong. RPBE's error is mostly that of NH₃ and two alkanes, which it binds too weakly or not at all. In rev-vdW-DF2, 7 differences between them of over 0.2 eV (0.61 on average) were 25% off, and 100% had the right sign. So rev-vdW-DF2 missed our pass mark (0.2 eV and 25%, with differences under 50% off and 85% right in sign). Trends between faces are barely tested. No measured case had a halogen, a precursor or a large ligand, or was on Mo or a compound.", "Against the 7 densest layers seen in vacuum on Ru and Rh, the mean absolute error was 0.10 of a layer (17% of the mean size) in rev-vdW-DF2, 0.14 (23%) in r²SCAN+rVV10, 0.10 (17%) in optB88-vdW and 0.08 (14%) in RPBE. Ours end where one more molecule binds by under 30 kT, partly at assumed temperatures, and Cl's and Br's were 56% and 31% too dense in rev-vdW-DF2, though slow sticking may limit the measured ones. Against 2 measured falls of binding with coverage on Ru, the mean absolute error was 0.18 eV (41% of the mean size) in rev-vdW-DF2, 0.15 (34%) in r²SCAN+rVV10, 0.18 (40%) in optB88-vdW and 0.07 (16%) in RPBE. So rev-vdW-DF2 met our pass mark (20% in the layers, and 0.2 eV and 50% in the falls). No measured case was of a large ligand, or on Mo or a compound.", "For 42 random fragments and faces, a search twice as long from another seed differed by 0.010 eV a copy on average over 216 counts (4% of their mean change with coverage), and 0.24 at worst, where no atom of the slab had moved by over 0.8 Å. Where one had, it was 0.037 eV a copy on average over 69 counts (11% of their mean change with coverage), and 0.23 at worst.", "In 54 random cases with no spin in the narrower cells, VASP's r²SCAN+rVV10 gave the changes in a copy's mean energy with coverage within 0.011 eV of this program's on average (2.4% of their mean size), and 0.05 eV at worst."], "search": "At each count the learned potential PET-MAD began 64 to 112 relaxations, of ordered and random arrangements and of changes to the lowest. Another learned potential also ranked the lowest, with short anneals. DFT relaxed up to 5 of each count, and a lower one may exist.", "reaction": "½ O2(g) → O*", "how_to_read": "A further copy's energy is the mean for those added since the row before. Structures have z from the clean slab's highest atom. Only the last listed copy vibrates, with everything else still, and it needn't be a typical one.", "clean_face_in_rev-vdW-DF2": {"sides_Å": [[13.22, 0.0], [-5.57, 11.98]], "repeats_of_its_smallest_cell": 4, "work_function_eV": 4.84, "highest_atoms_Å": "Si 11.71 0.80 -1.38; Si 7.02 3.80 -1.38; Si -2.37 9.79 -1.38; Si 2.32 6.80 -1.38; Si 4.75 9.46 -1.38; Si 5.62 0.48 -1.38; Si 9.45 6.47 -1.38; Si 0.93 3.47 -1.38; Rh 2.45 9.17 -0.78; Rh 3.32 0.18 -0.78; Rh 7.15 6.17 -0.78; Rh -1.38 3.18 -0.78; Rh 7.72 1.59 -0.78; Rh 3.02 4.59 -0.78; Rh 6.85 10.58 -0.78; Rh -1.67 7.58 -0.78; Rh 4.15 11.64 -0.54; Rh 5.02 2.65 -0.54; Rh 8.85 8.64 -0.54; Rh 0.33 5.65 -0.54; Rh 4.55 7.17 -0.54; Rh -0.15 10.17 -0.54; Rh 9.24 4.18 -0.54; Rh 0.72 1.18 -0.54; Si 9.94 1.96 0.00; Si 5.25 4.96 0.00; Si -4.14 10.95 0.00; Si 0.55 7.96 0.00; Si 1.85 11.34 0.00; Si 2.72 2.35 0.00; Si 6.54 8.35 0.00; Si -1.97 5.35 0.00"}, "layers": [{"copies": 1, "per_nm²": 0.6, "each_further_copy_eV": {"rev-vdW-DF2": -2.28, "r²SCAN+rVV10": -2.3, "optB88-vdW": -2.38, "RPBE": -1.93, "range": "0.45 eV, 20% of their mean size (0.10 eV without RPBE)", "signs": "agree"}, "in_rev-vdW-DF2": {"copies_by_their_bonds": {"O to 1 Rh and 1 Si": 1}, "bonds_to_the_slab_Å": {"O–Rh": "2.31", "O–Si": "1.60"}, "mean_bader_charge_e": -1.29, "work_function_eV": 5.1, "largest_move_of_a_slab_atom_Å": 0.26, "the_last_copy's_wavenumbers_cm-1": "156 211 755", "structure_Å": "O -2.15 6.53 1.24"}}, {"copies": 4, "per_nm²": 2.5, "each_further_copy_eV": {"rev-vdW-DF2": -2.3, "r²SCAN+rVV10": -2.33, "optB88-vdW": -2.38, "RPBE": -1.93, "range": "0.45 eV, 20% of their mean size (0.08 eV without RPBE)", "signs": "agree"}, "mean_of_all_copies_eV": {"rev-vdW-DF2": -2.3, "r²SCAN+rVV10": -2.32, "optB88-vdW": -2.38, "RPBE": -1.93}, "in_rev-vdW-DF2": {"copies_by_their_bonds": {"O to 1 Rh and 1 Si": 4}, "bonds_to_the_slab_Å": {"O–Rh": "2.19 to 2.23", "O–Si": "1.60 to 1.61"}, "to_the_nearest_other_copy_Å": "3.00 to 4.73", "mean_bader_charge_e": -1.28, "work_function_eV": 5.74, "largest_move_of_a_slab_atom_Å": 0.31, "the_last_copy's_wavenumbers_cm-1": "162 266 749", "structure_Å": "O 1.52 2.03 1.20; O 7.15 0.58 1.12; O 10.15 0.69 1.17; O 0.76 6.70 1.21"}}, {"copies": 8, "per_nm²": 5.1, "mean_of_all_copies_eV": {"rev-vdW-DF2": -2.37, "r²SCAN+rVV10": -2.42, "optB88-vdW": -2.48, "RPBE": -2.0}, "in_rev-vdW-DF2": {"copies_by_their_bonds": {"O to 1 Rh and 1 Si": 6, "O to 2 Si": 2}, "bonds_to_the_slab_Å": {"O–Rh": "2.12 to 2.29", "O–Si": "1.60 to 1.73"}, "to_the_nearest_other_copy_Å": "2.76 to 4.26", "mean_bader_charge_e": -1.35, "work_function_eV": 6.28, "largest_move_of_a_slab_atom_Å": 1.21, "the_last_copy_is_bonded": "O to 2 Si", "the_last_copy's_wavenumbers_cm-1": "222 539 576", "structure_Å": "O 1.59 1.79 1.20; O 5.62 7.92 1.10; O 0.65 10.98 1.26; O 9.98 4.96 1.16; O 0.71 6.72 1.20; O 11.15 2.23 1.09; O -5.62 9.89 1.83; O -3.11 10.76 1.05"}}, {"copies": 12, "per_nm²": 7.6, "mean_of_all_copies_eV": {"rev-vdW-DF2": -2.54, "r²SCAN+rVV10": -2.62, "optB88-vdW": -2.7, "RPBE": -2.16}, "in_rev-vdW-DF2": {"copies_by_their_bonds": {"O to 2 Si": 4, "O to 1 Rh and 2 Si": 4, "O to 1 Rh and 1 Si": 4}, "bonds_to_the_slab_Å": {"O–Rh": "2.22 to 2.26", "O–Si": "1.59 to 1.72"}, "to_the_nearest_other_copy_Å": "2.63 to 2.72", "mean_bader_charge_e": -1.47, "work_function_eV": 6.44, "largest_move_of_a_slab_atom_Å": 1.52, "the_last_copy_is_bonded": "O to 1 Rh and 1 Si", "the_last_copy's_wavenumbers_cm-1": "192 308 780", "structure_Å": "O 2.50 12.12 1.68; O 3.37 3.13 1.68; O -1.33 6.13 1.68; O 7.19 9.13 1.68; O 4.95 12.63 0.86; O 5.82 3.64 0.86; O 1.12 6.64 0.86; O -3.57 9.64 0.87; O -4.92 11.88 1.59; O 9.17 2.89 1.59; O 4.47 5.89 1.59; O -0.23 8.89 1.59"}}, {"copies": 14, "per_nm²": 8.8, "mean_of_all_copies_eV": {"rev-vdW-DF2": -2.61, "r²SCAN+rVV10": -2.71, "optB88-vdW": -2.74, "RPBE": -2.2}, "in_rev-vdW-DF2": {"copies_by_their_bonds": {"O to 2 Si": 6, "O to 1 Rh and 1 Si": 3, "O to 1 Rh and 2 Si": 3, "O to 2 Rh and 1 Si": 2}, "bonds_to_the_slab_Å": {"O–Rh": "2.10 to 2.39", "O–Si": "1.59 to 1.81"}, "to_the_nearest_other_copy_Å": "2.61 to 3.03", "copies_under_a_slab_atom": 1, "mean_bader_charge_e": -1.46, "work_function_eV": 6.35, "largest_move_of_a_slab_atom_Å": 1.68, "the_last_copy_is_bonded": "O to 1 Rh and 1 Si", "the_last_copy's_wavenumbers_cm-1": "132 372 754", "structure_Å": "O 8.40 0.83 1.87; O -1.05 4.08 0.80; O 7.61 8.67 1.81; O -5.49 11.25 0.75; O 4.21 5.87 1.46; O 5.41 8.45 0.36; O 9.92 3.05 2.02; O 3.18 3.07 1.70; O 5.67 3.65 0.91; O 10.60 0.88 0.45; O -3.13 10.04 1.50; O -3.06 5.85 1.34; O 0.55 6.62 1.15; O 0.94 10.88 1.12"}}, {"copies": 16, "per_nm²": 10.1, "mean_of_all_copies_eV": {"rev-vdW-DF2": -2.57, "r²SCAN+rVV10": -2.67, "optB88-vdW": -2.69, "RPBE": -2.14}, "in_rev-vdW-DF2": {"copies_by_their_bonds": {"O to 2 Si": 6, "O to 1 Rh and 1 Si": 4, "O to 2 Rh and 1 Si": 3, "O to 1 Rh and 2 Si": 3}, "bonds_to_the_slab_Å": {"O–Rh": "2.11 to 2.34", "O–Si": "1.60 to 1.80"}, "to_the_nearest_other_copy_Å": "2.59 to 2.99", "mean_bader_charge_e": -1.44, "work_function_eV": 6.37, "largest_move_of_a_slab_atom_Å": 1.66, "the_last_copy_is_bonded": "O to 1 Rh and 1 Si", "the_last_copy's_wavenumbers_cm-1": "147 307 755", "structure_Å": "O 2.76 10.08 0.73; O 7.63 11.32 0.79; O 5.30 8.37 0.60; O 7.53 8.93 2.10; O 10.22 4.89 1.07; O 1.09 2.31 1.04; O -3.17 10.09 1.48; O 5.83 3.80 0.50; O 0.52 9.11 2.01; O 7.03 6.35 1.14; O 1.08 6.84 0.58; O 3.54 1.34 0.59; O 3.49 3.78 1.78; O -1.15 6.92 1.90; O 6.30 -0.13 1.05; O 9.84 0.64 1.14"}}, {"copies": 20, "per_nm²": 12.6, "mean_of_all_copies_eV": {"rev-vdW-DF2": -2.47, "r²SCAN+rVV10": -2.59, "optB88-vdW": -2.6, "RPBE": -2.01}, "in_rev-vdW-DF2": {"copies_by_their_bonds": {"O to 2 Si": 6, "O to 2 Rh and 1 Si": 5, "O to 1 Rh and 1 Si": 5, "O to 1 Rh and 2 Si": 4}, "bonds_to_the_slab_Å": {"O–Rh": "2.07 to 2.31", "O–Si": "1.58 to 1.87"}, "to_the_nearest_other_copy_Å": "2.55 to 2.80", "copies_under_a_slab_atom": 5, "mean_bader_charge_e": -1.42, "work_function_eV": 6.52, "largest_move_of_a_slab_atom_Å": 1.61, "the_last_copy_is_bonded": "O to 1 Rh and 1 Si", "the_last_copy's_wavenumbers_cm-1": "227 364 724", "structure_Å": "O 1.64 2.84 1.50; O 6.04 8.73 1.30; O -0.57 8.18 0.52; O 8.81 2.14 0.53; O 1.24 6.34 -0.18; O 5.14 12.33 -0.22; O 11.21 1.80 1.88; O 1.82 7.75 1.90; O 10.55 4.44 1.08; O 1.25 10.38 1.05; O 4.27 3.50 2.04; O 7.97 11.09 0.65; O 9.02 -0.06 1.81; O -0.47 6.00 1.84; O 6.18 3.85 0.20; O 8.62 8.93 2.09; O -2.60 10.32 0.47; O 4.92 6.10 1.33; O 7.70 6.44 1.10; O 3.70 1.13 0.80"}}, {"copies": 21, "per_nm²": 13.3, "mean_of_all_copies_eV": {"rev-vdW-DF2": -2.45, "r²SCAN+rVV10": -2.58, "optB88-vdW": -2.58, "RPBE": -1.99}, "in_rev-vdW-DF2": {"copies_by_their_bonds": {"O to 2 Si": 6, "O to 2 Rh and 1 Si": 6, "O to 1 Rh and 2 Si": 5, "O to 1 Rh and 1 Si": 4}, "bonds_to_the_slab_Å": {"O–Rh": "2.03 to 2.36", "O–Si": "1.58 to 1.82"}, "to_the_nearest_other_copy_Å": "2.52 to 2.78", "copies_under_a_slab_atom": 7, "mean_bader_charge_e": -1.42, "work_function_eV": 6.62, "largest_move_of_a_slab_atom_Å": 1.59, "the_last_copy_is_bonded": "O to 2 Si", "the_last_copy's_wavenumbers_cm-1": "255 609 683", "structure_Å": "O 1.01 0.19 1.35; O 1.25 6.20 -0.18; O -0.48 5.89 1.87; O 11.25 1.51 1.93; O 10.67 4.01 1.25; O 5.19 6.05 1.29; O 1.80 7.62 1.93; O 6.21 3.67 0.24; O -2.94 10.37 0.18; O 10.68 0.19 -0.19; O 8.37 9.48 1.97; O -0.50 8.10 0.54; O -2.67 6.31 0.24; O 8.82 2.00 0.58; O 1.13 10.38 1.05; O 3.39 11.78 1.83; O 7.77 7.15 0.68; O 5.69 8.84 1.57; O 4.33 3.54 2.10; O 3.83 1.15 0.90; O 1.70 2.92 1.57"}}, {"copies": 22, "per_nm²": 13.9, "mean_of_all_copies_eV": {"rev-vdW-DF2": -2.51, "r²SCAN+rVV10": -2.64, "optB88-vdW": -2.63, "RPBE": -2.03}, "in_rev-vdW-DF2": {"copies_by_their_bonds": {"O to 2 Si": 6, "O to 1 Rh and 2 Si": 6, "O to 1 Rh and 1 Si": 5, "O to 2 Rh and 1 Si": 3, "O to 2 Rh and 2 Si": 2}, "bonds_to_the_slab_Å": {"O–Rh": "2.02 to 2.35", "O–Si": "1.58 to 1.77"}, "to_the_nearest_other_copy_Å": "2.35 to 2.80", "copies_under_a_slab_atom": 7, "mean_bader_charge_e": -1.46, "work_function_eV": 6.37, "largest_move_of_a_slab_atom_Å": 1.78, "the_last_copy_is_bonded": "O to 1 Rh and 1 Si", "the_last_copy's_wavenumbers_cm-1": "237 474 761", "structure_Å": "O 6.55 6.72 0.77; O -0.87 6.32 1.84; O 11.20 0.71 1.40; O 6.38 3.90 1.57; O -3.17 9.48 0.47; O 1.32 6.68 0.31; O 0.05 8.90 1.33; O 7.85 9.02 1.87; O 8.49 0.14 2.20; O 4.03 5.37 1.00; O 5.79 9.19 0.18; O 3.64 11.88 -0.02; O 1.91 2.43 0.75; O 3.95 2.94 2.41; O 4.42 2.94 0.09; O 1.19 -0.28 1.65; O 3.87 0.45 0.95; O 2.79 9.55 0.96; O 0.98 11.56 0.31; O -2.62 5.77 -0.06; O -0.67 4.00 0.54; O 10.39 4.31 2.14"}}, {"copies": 24, "per_nm²": 15.2, "mean_of_all_copies_eV": {"rev-vdW-DF2": -2.2, "r²SCAN+rVV10": -2.32, "optB88-vdW": -2.3, "RPBE": -1.73}, "in_rev-vdW-DF2": {"copies_by_their_bonds": {"O to 1 Rh and 1 Si": 8, "O to 1 Rh and 2 Si": 7, "O to 2 Rh and 1 Si": 5, "O to 2 Si": 3, "O to 1 Si": 1}, "bonds_to_the_slab_Å": {"O–Rh": "1.97 to 2.30", "O–Si": "1.54 to 1.92"}, "to_the_nearest_other_copy_Å": "2.38 to 2.86", "copies_under_a_slab_atom": 4, "mean_bader_charge_e": -1.35, "work_function_eV": 7.18, "largest_move_of_a_slab_atom_Å": 1.76, "the_last_copy_is_bonded": "O to 2 Rh and 1 Si", "the_last_copy's_wavenumbers_cm-1": "345 417 670", "structure_Å": "O -3.47 9.81 0.35; O 0.05 11.78 0.70; O 3.43 1.43 0.72; O -0.03 9.10 1.43; O -4.70 12.08 1.36; O -1.57 7.07 0.98; O 7.51 9.49 1.82; O 9.77 5.52 0.30; O 2.49 10.45 0.72; O 1.05 2.68 0.40; O 0.74 6.10 1.39; O 1.40 7.78 -0.16; O 5.27 3.76 1.00; O 7.74 0.83 2.16; O 11.80 1.52 -0.08; O 2.90 3.86 2.10; O 7.10 6.81 1.03; O 10.82 5.35 2.93; O 10.09 0.36 1.11; O 5.36 8.79 0.25; O 9.36 3.08 1.44; O 4.16 6.36 1.43; O 7.32 4.38 -0.14; O -1.17 4.38 0.61"}}], "denser_layers": "With 25 copies PET-MAD's relaxations left no such layer: two copies came within bonding distance (16 starts); one of the slab's atoms left its site (16 starts). DFT didn't try that count. So the last row is where the search ended, and a real layer may saturate before or after it.", "unevenness": "In rev-vdW-DF2 these counts lie above patches of a thinner and a denser layer: 4 (1.25 eV a cell), 8 (1.91 eV a cell), 12 (0.80 eV a cell), 20 (1.18 eV a cell), 21 (1.37 eV a cell). Either the copies gather into islands, or the denser layer rebuilds the face, or the cell or the search missed a lower arrangement.", "lower_structures": ["In rev-vdW-DF2, with 20 in the cell, a start in which one of the slab's atoms left its site ended 0.48 eV a cell lower, so that layer is at best metastable.", "In rev-vdW-DF2, with 24 in the cell, a start in which one of the slab's atoms left its site ended 10.61 eV a cell lower, so that layer is at best metastable."], "whether_the_methods_agree_on_further_copies": {"margin_eV": 0.05, "on_each_member's_sign": {"agree": 2, "disagree": 0}, "on_each_pair's_order": {"agree": 0, "disagree": 0, "too_close_to_tell": 1}}, "doubts": ["Some of these results are doubtful; see the notes after them."], "notes_on_the_results": {"doubts": ["With 8, 12, 14, 16, 20, 21, 22, 24 in the cell, atoms of the slab move by up to 1.8 Å, which the listed structures don't show. So those energies include a lifting of atoms or a rebuilding of the face, which wasn't searched for itself. They can lie several eV a cell above the lowest, so no further copy's energy is listed between such a row and the next."]}, "run_times": ["a search for a fragment's layers with the learned potential PET-MAD (124 atoms): 7,106 s on 16 vCPUs (AMD EPYC).", "anneals by molecular dynamics, and relaxations with a learned potential, and not DFT, 10 runs (97 to 120 atoms): 108 to 173 s each on one shared H100.", "relaxations with a learned potential, and not DFT, 10 runs (97 to 120 atoms): 1 to 11 s each on one shared H100.", "rev-vdW-DF2 relaxation of a slab in our DFT code, 40 runs (96 to 120 atoms): 34 to 1,056 s each on 16 vCPUs (AMD EPYC, Intel Xeon).", "rev-vdW-DF2 single point on a slab in our DFT code, with a search for lower electronic states, 12 runs (96 to 120 atoms): 20 to 835 s each on 16 vCPUs (AMD EPYC).", "r²SCAN+rVV10 single point on a slab in our DFT code, with a search for lower electronic states, 11 runs (96 to 120 atoms): 98 to 296 s each on 16 vCPUs (AMD EPYC).", "optB88-vdW single point on a slab in our DFT code, with a search for lower electronic states, 11 runs (96 to 120 atoms): 34 to 66 s each on 16 vCPUs (AMD EPYC).", "RPBE single point on a slab in our DFT code, with a search for lower electronic states, 11 runs (96 to 120 atoms): 19 to 63 s each on 16 vCPUs (AMD EPYC).", "rev-vdW-DF2 force constants of an adsorbate by finite differences in our DFT code, 10 runs (97 to 120 atoms): 129 to 214 s each on 16 vCPUs (AMD EPYC)."]}